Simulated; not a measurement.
{"formula": "Na2ReBr6", "space_group": "R-3", "property": "Bader charges", "method": {"name": "r²SCAN+rVV10, with Bader's analysis of the density", "program": "our DFT code", "known_error": "In our tests on over 100 crystals, our DFT code's and VASP's mean charges of an element differed by 0.01 e in the median, and by about 0.3 e at most, in perchlorates, where our DFT code's match a calculation with all the electrons."}, "notes": ["A Bader charge is not an oxidation state: in a salt it's usually smaller, and in an alloy it also counts how the atoms share the space.", "Our own script averages the atoms' charges, and gives any maximum of the density on a bond between two like atoms of a non-metal or metalloid to those atoms.", "The values leave out spin–orbit coupling.", "The remaining notes are on the crystal's structure and ground state.", "Without a U, the gap in r²SCAN+rVV10 of a compound with moments on an open d shell can be several times too narrow.", "With spin–orbit coupling a gap in r²SCAN+rVV10 is usually too narrow, so it needn't be nearer the real one than the gap without.", "The magnetic orders were compared without spin–orbit coupling, which is strong on Re, and can change which is lowest.", "r²SCAN+rVV10 can choose the wrong magnetic order, or give one to a crystal that really has none."], "values": {"mean_charges_e": {"Na": 0.87, "Re": 1.49, "Br": -0.54}, "mean_basin_volumes_Å3": {"Na": 9.6, "Re": 15.0, "Br": 36.7}}, "structure": {"cell": {"a": 7.028, "c": 17.907}, "sites": [["Na", "6c", 0, 0, 0.3163], ["Re", "3a", 0, 0, 0], ["Br", "18f", 0.0315, 0.3059, 0.0826]], "relaxed_in": "r²SCAN+rVV10", "starting_structure": "a calculated one, made by putting other elements into a structure from the Materials Project or the Crystallography Open Database and relaxing it with the learned potential PET-OMat"}, "ground_state": {"method": "r²SCAN+rVV10", "program": "our DFT code", "energy_above_hull_meV_per_atom": 0, "magnetic_order": "antiferromagnetic"}, "run_times": {"this_property": ["Our DFT code, r²SCAN+rVV10 single point with Bader charges (18 atoms, 108 k-points, spin-polarised): 53 s on 16 vCPUs (Intel Xeon)."]}}